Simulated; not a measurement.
{"title": "A matched pair for the selective deposition of Mo: MoO₂Cl₂, with SiMe₃(NMe₂) as the inhibitor, on NiSi(010) and on HfO₂", "precursor": "MoO₂Cl₂ [dichlorodioxomolybdenum]", "inhibitor": "SiMe₃(NMe₂) [(dimethylamino)trimethylsilane]", "co-reactant": "H₂ [hydrogen]", "series": ["Selective deposition: MoO₂Cl₂ [dichlorodioxomolybdenum], after SiMe₃(NMe₂) [(dimethylamino)trimethylsilane], on two surfaces. The first is each member in turn, and the second is amorphous HfO₂ with 6.7 OH per nm²"], "method": "Plane-wave PAW DFT, on periodic slabs. Learned potentials quenched any glass and proposed the poses and paths, and r²SCAN+rVV10 refined the lowest, so it gives the structures, bond lengths and charges. The other functionals' energies are single points on those structures, with hybrids only where the slab has a gap. A lower pose or path may exist, and only a few sorts of first reaction were searched. On a layer those were up to three sorts at what is left of the surface, and one attack on the inhibitor.", "known_errors": "Such calculations failed our test of whether they predict a measured selectivity. A kinetic rule, which we fixed beforehand, turned their energies into a call of growth on one surface, on the other, or with no selectivity. It was right for 22 of 50 published cases (44%), where always saying “no selectivity” is right for 25. Of the 25 selective cases it got 6 and had 3 backwards, and it called 9 of the other 25 selective. Where all the functionals agreed it was right for 19 of 38. On 24 further cases it got 11, as does that same guess. This tests the slabs, the energies and that rule together, and says nothing of any one energy's accuracy. The simpler comparisons of rates that are given here weren't tested themselves, and neither they nor the methods' agreement should be read as a forecast of whether or where a film grows. Each surface is one small, ideal patch, which is taken to stay as it is. A rate is that of the most reactive site that was found, however scarce, so a face with few such sites can seem as reactive as one with many. Steps, grain boundaries, dirt, later reactions, the precursor's decomposition in the gas and the growth of nuclei are left out, so a ratio of first steps' rates isn't a film's selectivity. This method's transition states missed our check against measurements: r²SCAN+rVV10 put 18 of 19, mostly of small molecules on silicon and metals, lower against the gas than experiments do, and was off by 0.38 eV on average (76% of their mean size, or 3.7 decades in a rate at 250 °C), and rev-vdW-DF2 by 0.30 eV (59%). A second check judged r²SCAN+rVV10's mean errors by pass marks that we fixed beforehand. Its measurements are mostly of small molecules, and its desorptions mostly of weakly bound ones, near 200 K. The 55 free-energy barriers to desorption from metals were 22% off, mostly too high, which passes, but is no better than guessing one value for all (rev-vdW-DF2 was 30% off, mostly too low, and misses). Without Au and Ag r²SCAN+rVV10's error is 32%, which would miss. The 31 on bare oxides and graphite were 18% off, which passes (rev-vdW-DF2 was 29% off, and misses). The 20 prefactors of desorption were 1.5 decades off, mostly too high, which only just passes, but is no better than guessing one value for all. The 16 free-energy barriers to a first reaction on metals were 26% off, mostly too low, which misses (rev-vdW-DF2 was 26% off, mostly too low, and misses). The 14 free-energy barriers to a layer's decomposition on metals were 51% off, mostly too high, which misses, and is no better than guessing one value for all (rev-vdW-DF2 was 50% off, and misses). The worst was four times too high, in a perfect layer that left its fragments no free site, and 3 more layers gave no value. The 10 chances that a precursor reacts at a collision were 4.2 decades off, too high in 8, which misses, and is no better than guessing one value for all (rev-vdW-DF2 was 4.0 decades off, too high in 8, and misses). About half of those references are our estimates from the dose that saturates a face, whereas the calculation is for its best site. The 12 chances that H₂ or CH₄ reacts at a collision with a metal were 1.6 decades off, too high in 12, which passes (rev-vdW-DF2 was 1.0 decades off, too high in 10, and passes). The 43 full layers' densities were 27% off, which misses. On metals the outcome was right for 42 of 43 molecules that react on heating, and 18 of 27 that leave whole, which misses. Another 5 of its slowest cases hadn't ended. No rate was checked for a precursor of Mo, Ru or Hf, on a native oxide, or for any precursor on a layer. The NiSi(010) slab isn't in its lowest form. The values here count from the slab as it was prepared, unless they say otherwise. We didn't test whether a state has taken a lower form.", "definitions": "Energies are electronic ones, in eV, with no zero-point term. A binding energy, a top and a reaction energy count from the surface and the molecule apart, and are negative where they lie lower. A reaction's top is its highest saddle, or what stands in for one, and its products may lie higher still. Its barrier is that top above the whole molecule's bound state, as it's given. No barrier was searched between that state and the gas or a path's start, so the desorption barrier is taken as the binding's size. A reaction's values are those of the site where its path was followed, and its product may lie lower at another. A table of the fastest reaction's rates takes each method's own fastest at each temperature. But on a layer each reaction's way in from the gas was followed too, and gives the top where it's the harder step. A layer's loss counts from the intact layer, with any co-reactant apart. It's that of one of the better-held molecules, so a weaker one may go sooner, and the last ones later. A method that has no value for it is given r²SCAN+rVV10's in the fates. Those and the uptakes are a freshly dosed layer's, before any co-reactant. A star marks what is bound to the surface, and ·H a molecule or ligand that has taken up a hydrogen.", "rates": {"about": "Rates are by transition-state theory, from each named method's energies on r²SCAN+rVV10's structures, with a value for each temperature. The spread is the range of the methods' logarithms. rev-vdW-DF2 and optB88-vdW are close kin, so their agreement shows little. Gases are ideal, with their translation, rigid rotation, symmetry number and spin. Calculated vibrations are r²SCAN+rVV10's harmonic ones, of the whole molecule and of the surface's light atoms that it engages. A small imaginary one counts as real, and any under 50 cm⁻¹ is raised to that. Vibrations from the clean face are r²SCAN+rVV10's harmonic ones for the same sort of state without the inhibitor, so they leave out any entropy that crowding takes. Estimated vibrations come from a rule of ours, which turns a gas's rigid motions into soft vibrations and is fitted to calculated ones, so their prefactors are only typical ones. On 919 calculated states, most of them outside that fit, it misses the free energy's thermal part by 12% on average (about 13-fold in a rate at 280 °C), and by far more with bulky ligands, so it's shifted to match a like calculated state where there is one. Every site is taken to cover 0.2 nm², to match the calculated one, to ignore its neighbours and to trap each molecule that strikes it while it's empty. Desorption follows from that by detailed balance. “At once” marks a constant over kT/h, about 10¹³ s⁻¹, where this theory fails and no spread is given. A reaction's rate is how fast an unreacted site is converted for good, if that were its only reaction. A product can fall back until its by-product leaves, or until a further step uses it up, which is assumed to take a second. Only the time that a site spends unreacted is counted, so a rate can exceed that step's. A layer's group that leaves as a molecule counts as lost only once it's in the gas. An H atom that splits off an arriving molecule on a metal is assumed not to return. The rate includes the wait for a molecule, so it can't exceed the collisions, and methods that all reach that limit may still differ on the barrier. Tunnelling, other conformers and a weakly bound molecule's free gliding are left out, so the spread isn't the whole error. These are single steps on an ideal face, and not rates of growth.", "celsius": [250, 400, 550], "pressures_Pa": {"precursor": 10, "inhibitor": 100, "co-reactant": 100}}, "surfaces": {"NiSi(010)": {"is": "bare NiSi(010), in the setting Pnma, whose b is the shortest axis", "note": "This five-layer slab takes a (1×2) distortion of up to 0.5 Å, which is calculated and not a measured one, and an adsorbate can change it.", "work_function_eV": {"r²SCAN+rVV10": 4.78}}, "HfO₂": {"is": "amorphous HfO₂ with 6.7 OH per nm²", "note": "This is one patch of 1.2 nm² of one glass, whose sites differ from each other and from other patches'.", "slab's_band_edges_from_the_vacuum_eV": {"r²SCAN+rVV10": {"highest_filled": -5.69, "lowest_empty": -1.4}, "HSE06-D3(BJ)": {"highest_filled": -6.39, "lowest_empty": -1.07}}}}, "precursor_on_the_clean_surfaces": {"NiSi(010)": {"cell": "1.13 nm², 80 atoms before the gas, 3×3 k-points and 540 eV", "doubts": ["Some of these results are doubtful; see the notes after them."], "whole_molecule": {"held_by": "2 bonds between its O and the face's Si, 1 bond between its Cl and the face's Si, 1 bond between its Mo and the face's Si and 1 bond between its Cl and the face's Ni", "shortest_distances_Å": {"its O to the face's Si": 1.67, "its Cl to the face's Si": 2.13, "its Mo to the face's Si": 2.59}, "its_most_stretched_bond": "Mo–Cl, by 26%", "bader_charge_of_the_bound_molecule_e": -2.29, "binding_energy_eV": {"r²SCAN+rVV10": -3.98, "rev-vdW-DF2": -3.11, "optB88-vdW": -2.98, "spread": "1.00 eV (25%)"}, "vibrations": "calculated", "desorption": {"log10_prefactor_per_second_at_400_C": 17.5, "log10_rate_constant_per_second": {"r²SCAN+rVV10": [-19.6, -11.3, -6.1], "rev-vdW-DF2": [-11.1, -4.7, -0.7], "optB88-vdW": [-10.0, -3.8, 0.0], "spread": [9.6, 7.5, 6.1]}}}, "fastest_reaction_by_r²SCAN+rVV10_at_400_C": {"equation": "MoO₂Cl₂ → MoO₂Cl* + Cl*", "doubts": ["Its top is the highest structure on the lowest way through all that DFT's search calculated, and may be no true saddle.", "Some of these results are doubtful; see the notes after them."], "sort": "scission of its Mo–Cl bond", "lengths_at_its_top_Å": {"Mo–Cl, parting": 2.84}, "bader_charge_of_the_gas's_atoms_at_its_end_e": -2.38, "reaction_energy_eV": {"r²SCAN+rVV10": -4.17, "rev-vdW-DF2": -3.31, "optB88-vdW": -3.26, "spread": "0.91 eV (22%)"}, "vibrations": "calculated", "log10_prefactor_per_second_at_400_C": 11.9, "notes_on_the_results": {"doubts": ["An approximate top stands in for its transition state, so its rate is rough. By r²SCAN+rVV10 at 400 °C its product mostly falls back, so its rate rests on the assumed further step, and would be higher if that is quicker, as when its parts move apart on the metal or one of them desorbs."]}}, "other_reactions": [{"equation": "MoO₂Cl₂ → MoOCl₂* + O*", "r²SCAN+rVV10": {"reaction_energy_eV": -2.79}, "notes_on_the_results": {"doubts": ["At 400 °C its product mostly falls back.", "Bonds other than its own changed too, and the energies include that."]}}], "notes_on_the_results": {"doubts": ["The face has rearranged under the bound molecule, in that 4 of its Si–Si bonds parted. The binding includes that, and no barrier to it was searched for.", "The bound molecule has a bond far longer than in the gas (Mo–Cl, by 26%), so it's only loosely called whole.", "The single point of the bound molecule has a force of 0.24 eV/Å, where the run that made its structure had 0.01. That run had no spin, and the single point has moments."]}}, "HfO₂": {"cell": "1.19 nm², 105 atoms before the gas, 1×1 k-points and 540 eV", "doubts": ["Some of these results are doubtful; see the notes after them."], "whole_molecule": {"held_by": "2 bonds between its Mo and the face's O, 1 bond between its O and the face's Hf, 1 hydrogen bond between its Cl and the face's H and 1 hydrogen bond between its O and the face's H", "shortest_distances_Å": {"its Mo to the face's O": 2.07, "its O to the face's Hf": 2.21, "its Cl to the face's H": 2.14}, "its_most_stretched_bond": "Mo–Cl, by 9%", "bader_charge_of_the_bound_molecule_e": -0.22, "binding_energy_eV": {"r²SCAN+rVV10": -1.92, "rev-vdW-DF2": -1.5, "optB88-vdW": -1.7, "HSE06-D3(BJ)": -1.88, "ωB97M-V": -1.86, "spread": "0.42 eV (22%)"}, "vibrations": "calculated", "desorption": {"log10_prefactor_per_second_at_400_C": 18.1, "log10_rate_constant_per_second": {"r²SCAN+rVV10": [0.8, 4.7, 7.1], "rev-vdW-DF2": [4.8, 7.8, 9.7], "optB88-vdW": [3.0, 6.4, 8.5], "HSE06-D3(BJ)": [1.3, 5.0, 7.4], "ωB97M-V": [1.4, 5.1, 7.5], "spread": [4.0, 3.1, 2.6]}}}, "fastest_reaction_by_r²SCAN+rVV10_at_400_C": {"equation": "O–H* + MoO₂Cl₂ → O–MoO₂Cl* + HCl", "doubts": ["Some of these results are doubtful; see the notes after them."], "sort": "exchange of its Cl with the face's O–H", "lengths_at_its_top_Å": {"O–H, parting": 1.37, "H–Cl, forming": 1.44, "Mo–O, forming": 1.89}, "reaction_energy_with_the_by_product_in_the_gas_eV": {"r²SCAN+rVV10": -1.02, "rev-vdW-DF2": -0.77, "optB88-vdW": -0.89, "HSE06-D3(BJ)": -1.1, "ωB97M-V": -1.01, "spread": "0.33 eV (32%)"}, "the_same_with_the_product_settled_to_a_lower_form_which_the_rates_do_not_use_eV": {"r²SCAN+rVV10": -1.22, "rev-vdW-DF2": -0.93, "optB88-vdW": -1.05, "HSE06-D3(BJ)": -1.31, "ωB97M-V": -1.21, "spread": "0.38 eV (31%)"}, "desorption_barrier_of_the_by_product_eV": {"r²SCAN+rVV10": 0.36, "rev-vdW-DF2": 0.33, "optB88-vdW": 0.36, "HSE06-D3(BJ)": 0.38, "ωB97M-V": 0.28, "spread": "0.10 eV (28%)"}, "vibrations": "calculated", "log10_prefactor_per_second_at_400_C": 12.4, "notes_on_the_results": {"doubts": ["An approximate top stands in for its transition state, so its rate is rough.", "Its top is a saddle that a separate search of ours found, and wasn't converged again here."]}}, "other_reactions": [{"equation": "MoO₂Cl₂ → MoO₂Cl* + Cl*", "doubts": ["Some of these results are doubtful; see the notes after them."], "r²SCAN+rVV10": {"reaction_energy_eV": -1.87}, "notes_on_the_results": {"doubts": ["At 400 °C its product mostly falls back.", "One of its bonds parts where no saddle was located, so its saddle is that of another stage.", "Its saddle is very loose, or another motion's."]}}, {"equation": "O–H* + MoO₂Cl₂ → O–MoOCl₂(OH)*", "doubts": ["Some of these results are doubtful; see the notes after them."], "r²SCAN+rVV10": {"reaction_energy_eV": -1.96}, "notes_on_the_results": {"doubts": ["At 400 °C its product mostly falls back.", "Its reaction energy is that of a lower form of the product, to which no way was calculated."]}}], "notes_on_the_results": {"doubts": ["D3's coefficients for Mo switch near these structures, by a step of about 0.09 eV for each such atom, so HSE06-D3(BJ)'s values are less sure."]}}}, "inhibitor_on_the_clean_surfaces": {"NiSi(010)": {"cell": "1.13 nm², 80 atoms before the gas, 3×3 k-points and 510 eV", "whole_molecule": {"held_by": "1 bond between its N and the face's Si", "shortest_distances_Å": {"its N to the face's Si": 2.02}, "its_most_stretched_bond": "Si–N, by 7%", "bader_charge_of_the_bound_molecule_e": -0.09, "binding_energy_eV": {"r²SCAN+rVV10": -1.54, "rev-vdW-DF2": -1.28, "optB88-vdW": -1.33, "spread": "0.26 eV (17%)"}, "vibrations": "calculated", "desorption": {"log10_prefactor_per_second_at_400_C": 18.9, "log10_rate_constant_per_second": {"r²SCAN+rVV10": [5.2, 8.3, 10.2], "rev-vdW-DF2": [7.7, 10.2, 11.8], "optB88-vdW": [7.2, 9.9, 11.5], "spread": [2.5, 1.9, 1.6]}}}, "fastest_reaction_by_r²SCAN+rVV10_at_400_C": {"equation": "SiMe₃(NMe₂) → C₅H₁₄NSi* + H*, by C–H scission", "doubts": ["Some of these results are doubtful; see the notes after them."], "sort": "scission of one of its C–H bonds", "lengths_at_its_top_Å": {"C–H, parting": 1.59}, "bader_charge_of_the_gas's_atoms_at_its_end_e": -1.46, "reaction_energy_eV": {"r²SCAN+rVV10": -2.61, "rev-vdW-DF2": -2.12, "optB88-vdW": -2.16, "spread": "0.49 eV (19%)"}, "vibrations": "calculated", "log10_prefactor_per_second_at_400_C": 12.4, "notes_on_the_results": {"doubts": ["Its reaction energy is that of a lower form of the product, to which no way was calculated."]}}, "other_reactions": [{"equation": "SiMe₃(NMe₂) → SiMe₃* + NMe₂*", "r²SCAN+rVV10": {"reaction_energy_eV": -1.54}, "notes_on_the_results": {"doubts": ["At 400 °C its product mostly falls back."]}}]}, "HfO₂": {"cell": "1.19 nm², 105 atoms before the gas, 1×1 k-points and 540 eV", "whole_molecule": {"held_by": "1 bond between its N and the face's Hf", "shortest_distances_Å": {"its N to the face's Hf": 2.73}, "its_most_stretched_bond": "Si–N, by 4%", "bader_charge_of_the_bound_molecule_e": 0.02, "binding_energy_eV": {"r²SCAN+rVV10": -1.17, "rev-vdW-DF2": -0.89, "optB88-vdW": -1.18, "HSE06-D3(BJ)": -1.27, "ωB97M-V": -1.31, "spread": "0.42 eV (36%)"}, "vibrations": "calculated", "desorption": {"log10_prefactor_per_second_at_400_C": 19.1, "log10_rate_constant_per_second": {"r²SCAN+rVV10": [9.3, 11.5, 12.9], "rev-vdW-DF2": [12.1, "at once", "at once"], "optB88-vdW": [9.3, 11.5, 12.8], "HSE06-D3(BJ)": [8.4, 10.8, 12.3], "ωB97M-V": [8.0, 10.5, 12.0], "spread": [4.1, null, null]}}}, "fastest_reaction_by_r²SCAN+rVV10_at_400_C": {"equation": "O–H* + SiMe₃(NMe₂) → O–SiMe₃* + HNMe₂", "sort": "exchange of its NMe₂ with the face's O–H", "lengths_at_its_top_Å": {"O–H, parting": 1.67, "H–N, forming": 1.04, "Si–O, forming": 1.85}, "reaction_energy_with_the_by_product_in_the_gas_eV": {"r²SCAN+rVV10": -0.96, "rev-vdW-DF2": -0.85, "optB88-vdW": -0.94, "HSE06-D3(BJ)": -1.02, "ωB97M-V": -0.95, "spread": "0.17 eV (18%)"}, "desorption_barrier_of_the_by_product_eV": {"r²SCAN+rVV10": 0.95, "rev-vdW-DF2": 0.84, "optB88-vdW": 1.01, "HSE06-D3(BJ)": 0.97, "ωB97M-V": 0.93, "spread": "0.17 eV (18%)"}, "vibrations": "calculated", "log10_prefactor_per_second_at_400_C": 11.7}, "other_reactions": [{"equation": "SiMe₃(NMe₂) → SiMe₃* + NMe₂*, with further changes of bonds", "doubts": ["Some of these results are doubtful; see the notes after them."], "r²SCAN+rVV10": {"reaction_energy_eV": -1.41}, "notes_on_the_results": {"doubts": ["Bonds other than its own changed too, and the energies include that.", "Its reaction energy is that of a lower form of the product, to which no way was calculated."]}}]}}, "inhibitor_layers": {"NiSi(010)": {"form": "a layer of SiC₅H₁₄N from SiMe₃(NMe₂), held by C–Si and N–Si bonds (SiMe₃(NMe₂) → SiC₅H₁₄N* + ½ H₂)", "doubts": ["Some of these results are doubtful; see the notes after them."], "molecules_in_the_cell": 1, "molecules_per_nm2": 0.9, "height_Å": 5.2, "bonds_to_the_face": {"C–Si": {"for_each_molecule": 1.0, "mean_Å": 1.9}, "N–Si": {"for_each_molecule": 1.0, "mean_Å": 2.02}}, "share_of_the_face_hidden_from_above": 0.38, "widest_opening_from_above_Å": 7.2, "energy_of_adding_the_first_eV": {"r²SCAN+rVV10": -1.83, "rev-vdW-DF2": -1.48, "optB88-vdW": -1.51, "spread": "0.35 eV (19%)"}, "loss_by_heat": {"equation": "C₅H₁₄NSi* → CH₂* + C₄H₁₂NSi*", "doubts": ["Only the scission of one of each molecule's Si–C bonds was searched. Its other bonds may part far sooner.", "Some of these results are doubtful; see the notes after them."], "reaction_energy_eV": {"r²SCAN+rVV10": 1.13, "rev-vdW-DF2": 0.98, "optB88-vdW": 0.98, "spread": "0.15 eV (13%)"}, "vibrations": "calculated and estimated", "log10_rate_of_crossing_its_top_per_molecule_per_second": {"r²SCAN+rVV10": [-6.3, -1.9, 0.9], "rev-vdW-DF2": [-4.3, -0.4, 2.1], "optB88-vdW": [-4.3, -0.4, 2.1], "spread": [2.0, 1.5, 1.2]}, "notes_on_the_results": {"doubts": ["By r²SCAN+rVV10 at 400 °C its product mostly falls back, so its rate of crossing is an upper limit on its decomposing by this path.", "In C₅H₁₄NSi* → CH₂* + C₄H₁₂NSi* nothing was followed to the gas. Its products lie where the path ended, which may be far above their lowest places. So the molecule may decompose nearly as fast as it crosses that top."]}}, "notes_on_the_results": {"doubts": ["The layer that we call full hides 38% of the face, not counting the face's own groups, and has an opening 7.2 Å wide. Molecules in another form might fill that."]}}, "HfO₂": {"height_Å": 3.5, "bonds_to_the_face": {"Si–O": {"for_each_molecule": 1.0, "mean_Å": 1.66}}, "share_of_the_face_hidden_from_above": 0.76, "widest_opening_from_above_Å": 3.5, "widest_opening_with_one_missing_Å": 5.1, "face's_protons_left_in_the_cell": {"O–H": 5}, "energy_of_adding_the_first_eV": {"r²SCAN+rVV10": -1.02, "rev-vdW-DF2": -0.89, "optB88-vdW": -1.01, "HSE06-D3(BJ)": -1.08, "ωB97M-V": -1.03, "spread": "0.19 eV (19%)"}, "loss_by_heat": {"equation": "C₃H₉OSi* + H* → C₃H₁₀OSi", "note": "In r²SCAN+rVV10 its top is crossed far faster than this, and the rate is set by the escape of what leaves.", "reaction_energy_with_the_by_product_adsorbed_eV": {"r²SCAN+rVV10": 0.79, "rev-vdW-DF2": 0.72, "optB88-vdW": 0.72, "HSE06-D3(BJ)": 0.78, "ωB97M-V": 0.82, "spread": "0.10 eV (13%)"}, "reaction_energy_with_the_by_product_in_the_gas_eV": {"r²SCAN+rVV10": 2.28, "rev-vdW-DF2": 2.02, "optB88-vdW": 2.25, "HSE06-D3(BJ)": 2.31, "ωB97M-V": 2.36, "spread": "0.34 eV (15%)"}, "vibrations": "calculated", "log10_rate_per_molecule_per_second": {"r²SCAN+rVV10": [-2.8, 1.8, 4.7], "rev-vdW-DF2": [-0.3, 3.8, 6.3], "optB88-vdW": [2.0, 4.9], "HSE06-D3(BJ)": [-3.1, 1.6, 4.5], "ωB97M-V": [-3.6, 1.2, 4.2]}}, "loss_by_H₂": {"equation": "C₃H₉OSi* + H₂ → C₃H₁₀OSi + H*", "reaction_energy_with_the_by_product_in_the_gas_eV": {"r²SCAN+rVV10": 2.01, "rev-vdW-DF2": 1.93, "optB88-vdW": 2.15, "HSE06-D3(BJ)": 1.98, "ωB97M-V": 1.98, "spread": "0.22 eV (11%)"}, "vibrations": "calculated", "log10_rate_per_molecule_per_second": {"r²SCAN+rVV10": [-12.2, -8.9, -6.7], "rev-vdW-DF2": [-12.3, -8.9, -6.8], "optB88-vdW": [-12.9, -9.3, -7.1], "HSE06-D3(BJ)": [-12.2, -8.8, -6.7], "ωB97M-V": [-13.1, -9.6, -7.3], "spread": [0.9, 0.8, 0.6]}}}}, "precursor_on_a_full_layer": {"NiSi(010)": {"note": "These take the layer as given, though r²SCAN+rVV10 doesn't show it to stay at 550 °C.", "cell": "1.13 nm², with 101 atoms in the slab and its layer, 2×2 k-points and a cutoff of 540 eV", "doubts": ["Some of these results are doubtful; see the notes after them."], "not_searched": ["No further reaction was searched, since in the learned potential the precursor reacts freely with the face itself."], "whole_molecule": {"held_by": "bonding of its O to the face's Si, bonding of its Mo to the face's Si and bonding of its Cl to the face's Ni", "shortest_distances_Å": {"its Cl to the face's Ni": 2.38, "its Mo to the face's Si": 2.64, "its O to the face's Si": 1.64}, "height_of_its_Mo_above_the_undisturbed_layer's_highest_heavy_atom_Å": -2.3, "bader_charge_of_the_bound_molecule_e": -1.53, "binding_energy_eV": {"r²SCAN+rVV10": -2.87, "rev-vdW-DF2": -2.24, "optB88-vdW": -2.4, "spread": "0.63 eV (22%)"}, "vibrations": "estimated", "desorption": {"log10_prefactor_per_second_at_400_C": 18.2, "log10_rate_constant_per_second": {"r²SCAN+rVV10": [-8.8, -2.7, 1.1], "rev-vdW-DF2": [-2.6, 2.0, 5.0], "optB88-vdW": [-4.2, 0.8, 4.0], "spread": [6.2, 4.7, 3.9]}}}, "other_reactions": [{"equation": "MoO₂Cl₂ → its products* (Mo–Cl parted)", "doubts": ["Some of these results are doubtful; see the notes after them."], "notes_on_the_results": {"doubts": ["No barrier was found.", "At 400 °C its product mostly falls back.", "That nothing hinders its way from the gas is the learned potential's finding alone.", "Other bonds changed too, or an inhibitor was pushed up, and the energies include that."]}}], "notes_on_the_results": {"doubts": ["Other bonds changed too, or an inhibitor was pushed up, and the energies include that."]}}, "HfO₂": {"note": "These take the layer as given, though r²SCAN+rVV10 doesn't show it to stay at 400 or 550 °C.", "cell": "1.19 nm², with 141 atoms in the slab and its layer, 1×1 k-points and a cutoff of 540 eV", "not_searched": ["The clean face's reaction O–H* + MoO₂Cl₂ → O–MoOCl₂(OH)* wasn't searched here."], "whole_molecule": {"held_by": "bonding of its Mo to the face's O and hydrogen bonding of its O to the face's H", "shortest_distances_Å": {"its O to the face's H": 1.75, "its Mo to the face's O": 2.07}, "height_of_its_Mo_above_the_undisturbed_layer's_highest_heavy_atom_Å": -3.2, "bader_charge_of_the_bound_molecule_e": -0.25, "binding_energy_eV": {"r²SCAN+rVV10": -1.19, "rev-vdW-DF2": -0.83, "optB88-vdW": -1.09, "HSE06-D3(BJ)": -1.43, "spread": "0.60 eV (50%)"}, "vibrations": "estimated", "desorption": {"log10_prefactor_per_second_at_400_C": 17.8, "log10_rate_constant_per_second": {"r²SCAN+rVV10": [6.8, 9.2, 10.8], "rev-vdW-DF2": [10.3, 12.0, 13.0], "optB88-vdW": [7.7, 10.0, 11.4], "HSE06-D3(BJ)": [4.5, 7.5, 9.4], "spread": [5.8, 4.5, 3.6]}}}, "fastest_reaction_by_r²SCAN+rVV10_at_400_C": {"equation": "O–H* + MoO₂Cl₂ → O–MoO₂Cl* + HCl", "doubts": ["Some of these results are doubtful; see the notes after them."], "sort": "exchange of its Cl with the face's O–H", "lengths_at_its_top_Å": {"O–H, parting": 2.22, "H–Cl, forming": 1.3, "Mo–O, forming": 1.89}, "reaction_energy_with_the_by_product_in_the_gas_eV": {"r²SCAN+rVV10": -0.33, "rev-vdW-DF2": -0.16, "optB88-vdW": -0.36, "HSE06-D3(BJ)": -0.64, "spread": "0.48 eV (145%)"}, "vibrations": "calculated and from the clean face and estimated", "log10_prefactor_per_second_at_400_C": 13.2, "notes_on_the_results": {"doubts": ["Its saddle wasn't followed down to the reactants and the products.", "In the learned potential its products didn't keep the equation's bonds while they lay together on the surface, so only their energy apart is given.", "Other bonds changed too, or an inhibitor was pushed up, and the energies include that."]}}, "other_reactions": [{"equation": "MoO₂Cl₂ → MoO₂Cl* + Cl*", "doubts": ["Some of these results are doubtful; see the notes after them."], "notes_on_the_results": {"doubts": ["At 400 °C its product mostly falls back.", "Other bonds changed too, or an inhibitor was pushed up, and the energies include that."]}}, {"equation": "O–[C₃H₉Si]* + MoO₂Cl₂ → O–MoOCl₂(O[C₃H₉Si])*, where the inhibitor's group is in square brackets", "doubts": ["Some of these results are doubtful; see the notes after them."], "notes_on_the_results": {"doubts": ["At 400 °C its product mostly falls back.", "Its saddle wasn't followed down to the reactants and the products."]}}]}}, "precursor_on_a_layer_with_one_molecule_missing": {"NiSi(010)": "The cell holds one molecule, so this is the clean surface.", "HfO₂": {"note": "These take the layer as given, though r²SCAN+rVV10 doesn't show it to stay at 400 or 550 °C.", "cell": "1.19 nm², with 129 atoms in the slab and its layer, 1×1 k-points and a cutoff of 540 eV", "doubts": ["Some of these results are doubtful; see the notes after them."], "not_searched": ["The clean face's reaction O–H* + MoO₂Cl₂ → O–MoOCl₂(OH)* wasn't searched here."], "whole_molecule": {"held_by": "bonding of its Mo to the face's O, bonding of its O to the face's Hf and hydrogen bonding of its Cl to the face's H", "shortest_distances_Å": {"its Mo to the face's O": 2.08, "its O to the face's Hf": 2.37}, "height_of_its_Mo_above_the_undisturbed_layer's_highest_heavy_atom_Å": -3.4, "bader_charge_of_the_bound_molecule_e": -0.22, "binding_energy_eV": {"r²SCAN+rVV10": -1.61, "rev-vdW-DF2": -1.21, "optB88-vdW": -1.47, "HSE06-D3(BJ)": -1.74, "spread": "0.53 eV (33%)"}, "vibrations": "estimated", "desorption": {"log10_prefactor_per_second_at_400_C": 18.7, "log10_rate_constant_per_second": {"r²SCAN+rVV10": [3.4, 6.8, 9.0], "rev-vdW-DF2": [7.2, 9.8, 11.4], "optB88-vdW": [4.7, 7.8, 9.8], "HSE06-D3(BJ)": [2.1, 5.8, 8.1], "spread": [5.1, 4.0, 3.3]}}}, "fastest_reaction_by_r²SCAN+rVV10_at_400_C": {"equation": "O–H* + MoO₂Cl₂ → O–MoO₂Cl* + HCl", "sort": "exchange of its Cl with the face's O–H", "lengths_at_its_top_Å": {"O–H, parting": 1.11, "H–Cl, forming": 1.7, "Mo–O, forming": 1.92}, "reaction_energy_with_the_by_product_in_the_gas_eV": {"r²SCAN+rVV10": -0.74, "rev-vdW-DF2": -0.57, "optB88-vdW": -0.72, "HSE06-D3(BJ)": -0.94, "spread": "0.37 eV (50%)"}, "desorption_barrier_of_the_by_product_eV": {"r²SCAN+rVV10": 0.41, "rev-vdW-DF2": 0.37, "optB88-vdW": 0.47, "HSE06-D3(BJ)": 0.44, "spread": "0.10 eV (24%)"}, "vibrations": "calculated and from the clean face and estimated", "log10_prefactor_per_second_at_400_C": 13.2}, "other_reactions": [{"equation": "MoO₂Cl₂ → MoO₂Cl* + Cl*", "doubts": ["Some of these results are doubtful; see the notes after them."], "notes_on_the_results": {"doubts": ["Its top is a constrained structure, and no saddle.", "At 400 °C its product mostly falls back.", "No top was located before its product, and none is given. A constrained structure beyond that product stands in for one in its rates, which would be about the same without it.", "Other bonds changed too, or an inhibitor was pushed up, and the energies include that."]}}, {"equation": "O–[C₃H₉Si]* + MoO₂Cl₂ → O–MoOCl₂(O[C₃H₉Si])*, where the inhibitor's group is in square brackets", "r²SCAN+rVV10": {"reaction_energy_eV": -1.46}}], "notes_on_the_results": {"doubts": ["D3's coefficients for Mo switch near these structures, by a step of about 0.12 eV for each such atom, so HSE06-D3(BJ)'s values are less sure."]}}}, "comparison": {"about": "These are calculated steps on ideal slabs, and no forecast of whether or where a film grows, even where the methods agree. A rule that we built on such steps called 22 of 50 published cases of selective deposition rightly (44%), where always saying “no selectivity” gets 25. What follows comes from the same states as the rates above. The precursor's uptake is how often an empty site gains it for at least a second. Where the bound molecule stays that long, every collision is assumed to count, less any that a calculated saddle before that state turns back. Otherwise it's the collisions times the chance of its likeliest reaction that leaves its central atom there. It has a range where a product can fall back or carry that atom off, or where the whole molecule, if it ignored its neighbours, would fill most sites but leaves within a second, as the further step that uses that state up takes a second or no time. Where r²SCAN+rVV10 has a by-product leave within that second, its calculated exit is the further step, and gives no range. By our own criterion the inhibitor stays where a lone molecule takes the layer's form within 100 s at 100 Pa, and then can't return to the gas within a second. A form that loses an H to a metal, or an acidic one to a bare metallic nitride's N or a metal's adsorbed O (whose hop to the metal is assumed), stays instead unless it's over 0.2 eV uphill in free energy, with that H adsorbed or gone as H₂ at 0.1 Pa, and always where we lack the H's energy. The layer is then taken to be complete, unless heat removes one of its molecules, or takes one over the top of a scission on a metal (other than a β hydrogen's), within a second, which may only thin it, and the precursor then has no rate. Nor has it where a form that wouldn't last crosses such a top, or loses one of two fragments other than H, sooner than it returns to the gas. Otherwise, where no form stays the surface is taken to be clean, though a few molecules may still break there, and where only another form does, whose layer wasn't calculated, the precursor has no rate. A layer is full by our own cut-off on what a further molecule gains, and a missing molecule's site is as it was before the inhibitor came. Further bonds, cross-links and reactions of a molecule's leftover ligands are left out, and only a few sorts of loss were searched. A form that has given off a by-product is assumed not to return, though on a hydroxylated oxide it might, by taking a neighbouring OH's proton.", "the_inhibitor's_fate": {"NiSi(010)": {"note": "These leave out a possible way of decomposing, which wasn't searched.", "r²SCAN+rVV10": ["stays", "stays", "thins or decomposes"], "rev-vdW-DF2": ["stays", "stays", "thins or decomposes"], "optB88-vdW": ["stays", "stays", "thins or decomposes"]}, "HfO₂": {"r²SCAN+rVV10": ["stays", "thins or decomposes", "thins or decomposes"], "rev-vdW-DF2": ["stays", "thins or decomposes", "thins or decomposes"], "optB88-vdW": ["stays", "thins or decomposes", "thins or decomposes"], "HSE06-D3(BJ)": ["stays", "thins or decomposes", "thins or decomposes"], "ωB97M-V": ["stays", "thins or decomposes", "thins or decomposes"]}}, "log10_of_the_precursor's_uptake_on_NiSi(010)_over_that_on_HfO₂": {"without the inhibitor": {"r²SCAN+rVV10": [0.0, 0.0, 0.0], "rev-vdW-DF2": [0.0, 0.0, 0.1], "optB88-vdW": [0.0, 0.0, 0.0], "spread": [0.0, 0.0, 0.1]}}, "at_400_C": {"the inhibitor": "By r²SCAN+rVV10, on NiSi(010) the inhibitor stays, and on HfO₂ it thins or decomposes. On NiSi(010) heat breaks up a molecule of the layer in very roughly 10^2 s (C₅H₁₄NSi* → CH₂* + C₄H₁₂NSi*, +1.1 eV), though its fragments may rejoin. What that leaves can differ from the calculated gap. On NiSi(010) the layer that we call full hides only 38% of the face, not counting any groups of the face's own. On NiSi(010) the layer may decompose far sooner than calculated, by a scission that wasn't searched. On NiSi(010) no rate is given for the layer's loss by H₂. On HfO₂ heat removes a better-held molecule of the layer in about 10^-2 s (C₃H₉OSi* + H* → C₃H₁₀OSi, +2.3 eV). What that leaves can differ from the calculated gap.", "without the inhibitor": "By r²SCAN+rVV10, on NiSi(010) the precursor binds by 4.0 eV and stays, and is assumed to be taken up at every collision, which is an upper limit, as any barrier on its way in is left out. On NiSi(010) its bound state already has a bond far longer than in the gas, and so is partly reacted. On NiSi(010) the face has to rearrange to reach its bound state. On HfO₂ the precursor is taken up by reacting (O–H* + MoO₂Cl₂ → O–MoO₂Cl* + HCl), at very roughly 10^4 s⁻¹. On HfO₂ the top is approximate, so the rate is rough. Its calculated uptake is within tenfold on the two by all 3 methods. It's over 1 s⁻¹ on both by all 3 methods."}}}